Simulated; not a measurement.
{"formula": "CaRu2Zn2B", "space_group": "P4/mmm", "property": "Bader charges", "method": {"name": "r²SCAN, with Bader's analysis of the density", "program": "our DFT code", "known_error": "In our tests on over 100 crystals, our DFT code's and VASP's mean charges of an element differed by 0.01 e in the median, and by about 0.3 e at most, in perchlorates, where our DFT code's match a calculation with all the electrons."}, "notes": ["A Bader charge is not an oxidation state: in a salt it's usually smaller, and in an alloy it also counts how the atoms share the space.", "Our own script averages the atoms' charges, and gives any maximum of the density on a bond between two like atoms of a non-metal or metalloid to those atoms.", "Electrons between the atoms, as in an electride, count as an atom's unless the density has a maximum there."], "caution": "The crystal's structure or ground state is in some doubt; see the notes after the results.", "values": {"mean_charges_e": {"Ca": 1.43, "Ru": -0.43, "Zn": -0.07, "B": -0.44}, "mean_basin_volumes_Å3": {"Ca": 13.6, "Ru": 18.7, "Zn": 17.0, "B": 9.8}}, "structure": {"cell": {"a": 4.189, "c": 5.397}, "sites": [["Ca", "1a", 0, 0, 0], ["Ru", "2e", 0, 0.5, 0.5], ["Zn", "2h", 0.5, 0.5, 0.2337], ["B", "1b", 0, 0, 0.5]], "relaxed_in": "r²SCAN", "starting_structure": "a calculated one from the Alexandria database"}, "ground_state": {"method": "r²SCAN", "program": "our DFT code", "energy_above_hull_meV_per_atom": 26, "magnetic_order": "ferromagnetic", "kind_of_order_is_decided_in_this_method": false}, "notes_on_the_results": {"notes": ["The remaining notes are on the crystal's structure and ground state.", "The magnetic order is undecided, since the lowest states are too close to rank with confidence. DFT often gives a metal weak moments that the real one lacks, so this one's may not be real."]}, "run_times": {"this_property": ["Our DFT code, r²SCAN single point with Bader charges (6 atoms, 864 k-points, spin-polarised): 49 s on 4 vCPUs (AMD EPYC)."]}}